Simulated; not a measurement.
{"formula": "ZnScInTe3", "space_group": "Pnma", "property": "spin–orbit splittings at the band edges", "method": {"name": "r²SCAN with spin–orbit coupling", "program": "dft", "known_error": "In our tests on 11 semiconductors with no atom heavier than tellurium, r²SCAN's split-off energies were typically 5% under the measured ones (in Carrier and Wei, arXiv:cond-mat/0403409), while its gaps are usually too narrow, and its spin splittings have had only one test against measurement (Sakano et al., arXiv:1205.3005)."}, "notes": ["The bands, and so the gap, were made self-consistent with spin–orbit coupling, with no atom moved.", "The crystal has an inversion, which with time reversal keeps every level twofold, so no band's spins are split.", "Coordinates of k are in the reciprocal axes of the conventional cell.", "The remaining notes are on the crystal's structure and ground state.", "Without spin–orbit coupling, a narrow gap in r²SCAN+rVV10 of a compound of Sb, Te, Hg or Tl can be too wide as well as too narrow."], "values": {"r²SCAN_gap_without_the_coupling_eV": 0.82, "r²SCAN_gap_with_the_coupling_eV": 0.72, "valence_top_at": "near k = (0, 0, 0.42)", "conduction_bottom_at": "zone-boundary point k = (0, 0.5, 0.5)", "valence_spin_splitting_meV": 0, "valence_spin_splitting_coefficient_α_eV_Å": 0, "conduction_spin_splitting_meV": 0, "conduction_spin_splitting_coefficient_α_eV_Å": 0}, "structure": {"cell": {"a": 11.029, "b": 4.194, "c": 14.915}, "sites": [["Zn", "4c", 0.2454, 0.25, 0.2149], ["Sc", "4c", 0.0069, 0.25, 0.749], ["In", "4c", 0.2588, 0.25, 0.5076], ["Te", "4c", 0.0475, 0.25, 0.1173], ["Te", "4c", 0.2562, 0.25, 0.8254], ["Te", "4c", 0.4406, 0.25, 0.1153]], "relaxed_in": "r²SCAN+rVV10", "starting_structure": "a calculated one from the Open Quantum Materials Database"}, "ground_state": {"method": "r²SCAN+rVV10", "program": "dft", "energy_above_hull_meV_per_atom": 40, "magnetic_order": "none"}, "notes_on_the_results": {"notes": ["Without the coupling, neither edge is a threefold level that lies clear of the other bands, so no split-off energy is given."]}, "run_times": {"this_property": ["r²SCAN single point (24 atoms, 12 k-points): 26 s on 4 vCPUs (Intel Xeon).", "r²SCAN single point (24 atoms, 60 k-points): 9 s on 16 vCPUs (AMD EPYC).", "r²SCAN single point with band energies, 4 runs (24 atoms, 40 k-points): from 8 s (bands at 5 k-points) to 83 s (bands at 65 k-points) on 16 vCPUs, summing to 2.2 min.", "r²SCAN+SOC single point with band energies (24 atoms, 24 k-points, with a search for the band edges over many further k-points): 45 s on 16 vCPUs (AMD EPYC).", "Together these used 52 vCPU-minutes."]}}